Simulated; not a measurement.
{"formula": "WS2", "space_group": "P6_3/mmc", "property": "point defect", "of": {"defect": "interstitial P"}, "method": {"name": "HSE06 supercell at one k-point, with the atoms relaxed from where r²SCAN+rVV10 left them after a search in PBEsol, and corrected for its size, with r²SCAN+rVV10's changes of energy in a larger supercell of 114 atoms", "program": "VASP 6.6.1, with our DFT code for the band gap and the permittivities, and pydefect 0.10.1 for the correction", "known_error": "This sort of defect wasn't checked systematically, but donors' levels deeper than 0.1 eV were 0.3 eV from measured ones on average, and anion vacancies' 0.5 eV; those tests had no larger supercell and no relaxation in the hybrid. This method failed a later check on impurities of many sorts, though it would have passed without the cases in Ge. It missed 11 of 52 measured levels, and we allowed at most a fifth. With each missed one put at a band edge, it was off by 17% of the gap on average, and a guess of mid-gap by 24%. That leaves out 54 more, which it hadn't settled or hadn't been run for. Of the 33 in hosts other than Ge it missed 2, and was off by 9%, against that guess's 24%."}, "notes": ["Charges from +1 to −3 were calculated, in a supercell of 54 atoms whose images lie 9.5 Å apart. There, at one mean-value k-point, away from Γ, VASP relaxed 20 defect structures with PBEsol, and then, with r²SCAN+rVV10, the best at each charge that the defect held. A relaxation stops, often at its first step in the second functional, once it is predicted to gain under 4 meV more in the first or 8 meV in the second, and that gain is counted. One that runs out of steps may have up to 50 meV left. The size correction (after Kumagai and Oba) uses a static permittivity of 5.4 to 13.3 by axis.", "Each charge's spin was chosen at a k-point that splits degenerate levels, and in PBEsol unless another came close there, so a higher one may be the true one. Only its likeliest places were calculated, so a lower one may have been missed. Only the nearest neighbours are listed, so longer bonds may be left out.", "The remaining notes are on the crystal's structure and ground state.", "The gap in r²SCAN+rVV10 is typically 20 to 30% too narrow, by our tests."], "caution": "Some of these results are doubtful; see the notes after them.", "values": {"host_band_gap_eV": 1.59, "stable_charges": [0, -1], "transition_levels": [{"charges": "0/-1", "above_valence_band_eV": null, "below_conduction_band_eV": null}]}, "structure": {"cell": {"a": 3.17, "c": 12.492}, "sites": [["W", "2c", "1/3", "2/3", 0.25], ["S", "4f", "1/3", "2/3", 0.6249]], "relaxed_in": "r²SCAN+rVV10", "starting_structure": "a measured one from the Crystallography Open Database"}, "ground_state": {"method": "r²SCAN+rVV10", "program": "our DFT code", "energy_above_hull_meV_per_atom": 0, "magnetic_order": "none"}, "notes_on_the_results": {"notes": ["VASP then relaxed the perfect cell and five of the defect's structures in HSE06, on the same lattice but without dispersion forces. The perfect cell's atoms moved by up to 0.02 Å, which gained 0.13 eV, and the defect's structures were given the same moves beforehand. The valence-band top is the perfect cell's highest level, moved by r²SCAN's step from its k-point to the true top. The gap of 1.59 eV is HSE06's by our DFT code on r²SCAN's structure, plus the 0.01 eV by which relaxing widened it at the cell's k-point. These values leave out spin–orbit coupling, which narrows the ground state's gap by 0.05 eV.", "A carrier that is widely spread in r²SCAN isn't shown to be localised in the hybrid. In so small a cell its exchange with itself and the size correction then make its level too deep, so that isn't settled. In our tests such acceptors came out 0.15 to 0.35 eV deeper than measured.", "With r²SCAN+rVV10, VASP also relaxed the states that are stable or nearly so in a larger supercell, of 114 atoms whose images lie 13.8 Å apart, and corrected them likewise. That changed their energies by +0.03 eV at +1, 0.00 eV at 0 and 0.00 eV at −1. HSE06 wasn't run in that cell, and its energies at those charges are given the same changes.", "As the Fermi level rises through the gap, the defect's charge goes from 0 to −1. (0/−1) isn't settled, and came out 0.21 eV above the valence-band top and 1.37 eV below the conduction-band bottom. No positive state was found to be stable in the gap (though the crossing (+1/0) lies only 0.33 eV inside the valence band).", "Counting from the valence-band top, the study from r²SCAN+rVV10's energies, in HSE06's gap of 1.58 eV on r²SCAN's structure, has (0/−1) shallow, about 0.094 eV from the valence-band top by a hydrogen-like model.", "At a charge of −1, it has 1 S at 1.88 Å, and one S atom has moved 1.3 Å away from it. At a charge of 0, with one unpaired electron and 64% of the atoms' spin on one S and two W, it has 1 S at 1.90 Å and 1 W at 2.32 Å, and one S atom has moved 1.3 Å away from it.", "At a charge of +1 it can rearrange, but the best such structure that was found misses being stable by 0.33 eV where it comes nearest: it has 1 S at 1.91 Å and 2 W at 2.28 Å, and one S atom has moved 1.2 Å away from it.", "The defect's own relaxation in HSE06 gained 0.01 eV at +1, 0.01 eV at 0, 0.01 eV at −1, 0.01 eV at −2 and 0.02 eV at −3.", "The following capture's numbers are only for information, and aren't settled, since its level isn't. At a charge of 0 the defect can capture an electron from the conduction-band bottom, which frees 1.37 eV. The atoms then move, by 2.3 amu^½ Å in mass-weighted distance, and give 0.08 eV to phonons, so the emission peaks at 1.29 eV. By the forces that set off that motion, the phonons' mean energy is 39 meV, and so the Huang–Rhys factor is 2.1. That makes the band 0.13 eV wide at half its height in the cold, and 0.17 eV at 300 K. The two states' parabolas cross 5.0 eV up, which is the classical barrier to capture without light. Any error in HSE06's gap passes into these energies.", "At a charge of +1 at least one starting structure didn't settle, or rearranged the whole cell, and is left out.", "The functionals r²SCAN+rVV10 and HSE06 agree that this defect can turn negative (an acceptor level), and that it is stable at a charge of 0 and −1. A level counts here however deep it is, and needn't dope the crystal. No level has a value in two of them. These results aren't independent: the hybrid starts from r²SCAN+rVV10's structures and spins and tries no other charge, and r²SCAN+rVV10 takes HSE06's band edges. The defect wasn't calculated in DD-RSH-CAM.", "Across a series of dopants between the atoms in this crystal, r²SCAN+rVV10, HSE06 and DD-RSH-CAM only partly agree on the trend of the levels that all three give as values. Among 6 dopants, 10 pairs of those levels have the same charges and lie at least 5% of the gap apart in some functional, and all three put 7 of these pairs in the same order. That leaves out any level that one of them doesn't settle, on which they may agree less. On whether a dopant can turn positive, negative, both or neither anywhere in the gap, they agree for 10 of the 11 whose stable charges all three give."]}, "run_times": {"this_property": ["Our DFT code, r²SCAN single point, 2 runs (6 atoms): 5 s (98 k-points) and 5 s (432 k-points) on 4 vCPUs (AMD EPYC).", "Our DFT code, r²SCAN single point with band energies, 4 runs (6 atoms): from 4 s (98 k-points, bands at 7 k-points) to 5 s (98 k-points, bands at 21 k-points) on 4 vCPUs (AMD EPYC), summing to 18 s.", "Our DFT code, HSE06 single point with band energies (6 atoms, 243 k-points, bands at 4 k-points): 33 s on 16 vCPUs (AMD EPYC).", "Our DFT code, r²SCAN DFPT Γ-point phonons, permittivity and Born charges with their ground state (6 atoms, 243 k-points, further k-points of its own for the field's response): 18 s on 16 vCPUs (AMD EPYC).", "pydefect, finite-size charge corrections, 30 runs: 2 to 4 s each on 4 vCPUs (AMD EPYC), summing to 84 s.", "Its runs, timed or not, include those on the perfect crystal, and the semilocal search for the defect's structures."]}}